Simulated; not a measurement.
{"formula": "Ca5Sb2Te2", "space_group": "Cmce", "property": "lattice thermal conductivity", "of": {"temperature_K": 300}, "method": {"name": "the phonons' Boltzmann equation with three-phonon, four-phonon and isotope scattering, and wave-like tunnelling between branches, on forces from r²SCAN+rVV10", "program": "The DFT code, phono3py 4.13 and FourPhonon 1.3, with our own scripts for the force constants", "known_error": "In our test of r²SCAN near 300 K on 44 crystals that are bonded in three dimensions, it lay typically 13% above single crystals' measured values and 50% above polycrystals', and one in ten was off by a factor of 2."}, "notes": ["The crystal is taken as perfectly ordered, and any mixing of its elements on one kind of site, as in a solid solution, would usually lower the conductivity, and greatly if their masses differ widely.", "The conductivity is a mean over directions, for the perfect lattice as it is at 0 K, whether or not that survives to this temperature.", "The force constants were fitted to the forces in 78 randomly displaced supercells, with Born charges found by perturbation theory with r²SCAN.", "The strongest bonds set the cubic forces' share, which says little of a loosely held atom.", "The carriers' medians are weighted by the heat that each mode carries, and that of the free path needn't be the product of the other two. These medians follow whichever modes still carry the heat, so more scattering can raise them.", "Branches are counted from the lowest at each wavevector.", "The phonons' mesh has 490 wavevectors, and a listed mode's share of the heat is that of all its equivalent wavevectors together. The modes nearest Γ also stand for the longer waves that the mesh misses, so their shares, and those of the lowest frequencies, depend on the mesh.", "Tunnelling between branches is in the conductivity, and is left out of the shares of the heat and of the medians.", "An element's sites are numbered in the order in which the structure lists them.", "Wavevectors q are in the reciprocal axes of the conventional cell.", "The values leave out spin–orbit coupling.", "The remaining notes are on the crystal's structure and ground state.", "Without spin–orbit coupling, a narrow gap in r²SCAN+rVV10 of a compound of Sb, Te, Hg or Tl can be too wide as well as too narrow.", "With spin–orbit coupling a gap in r²SCAN+rVV10 is usually too narrow, so it needn't be nearer the real one than the gap without."], "structure": {"cell": {"a": 15.425, "b": 8.492, "c": 8.535}, "sites": [["Ca", "4a", 0, 0, 0], ["Ca", "16g", 0.128, 0.1533, 0.3506], ["Sb", "8f", 0, 0.1542, 0.6547], ["Te", "8d", 0.2039, 0, 0]], "relaxed_in": "r²SCAN+rVV10", "starting_structure": "a calculated one from the Alexandria database"}, "values": {"conductivity_W_per_m_K": 1.1, "conductivity_by_axis_W_per_m_K": {"a": 1.2, "b": 0.95, "c": 1.1}, "isotopically_pure_conductivity_W_per_m_K": 1.1, "conductivity_in_100_nm_grains_W_per_m_K": 0.86, "conductivity_by_axis_within_one_100_nm_grain_W_per_m_K": {"a": 0.87, "b": 0.79, "c": 0.93}, "frequency_below_which_heat_is_carried_in_100_nm_grains_cm-1": {"50%": 44, "90%": 134}, "percent_of_heat_by_the_lowest_three_branches_in_100_nm_grains": 58, "lattice_thermal_diffusivity_mm2_per_s": 0.84, "isochoric_heat_capacity_MJ_per_m3_K": 1.29, "heat_carriers": {"median_free_path_nm": 16, "median_speed_km_per_s": 2.2, "median_lifetime_ps": 7.2, "percent_of_heat_capacity_that_carries_half_the_heat": 0.71}, "frequency_below_which_heat_is_carried_cm-1": {"50%": 35, "90%": 110}, "percent_of_heat_by_frequency_cm-1": {"0 to 20": 16, "20 to 40": 39, "40 to 60": 16, "60 to 80": 8, "80 to 100": 8, "100 to 120": 4, "120 to 140": 1, "140 to 160": 2, "160 to 180": 1, "over 180": 4}, "percent_of_heat_by_branch": {"1": 19, "2": 25, "3": 23, "4": 2, "5": 3, "6": 2, "7 to 54": 27}, "modes_that_carry_the_most_heat": [{"branch": 3, "at": "q = (1/5, 0, 0)", "equivalent_wavevectors": 2, "frequency_cm-1": 20, "speed_km_per_s": 4.7, "lifetime_ps": 62, "percent_of_heat": 6.3}, {"branch": 3, "at": "q = (1/5, 0, 1/7)", "equivalent_wavevectors": 4, "frequency_cm-1": 29, "speed_km_per_s": 4.0, "lifetime_ps": 13, "percent_of_heat": 2.3}, {"branch": 2, "at": "q = (0, 0, 1/7)", "equivalent_wavevectors": 2, "frequency_cm-1": 15, "speed_km_per_s": 2.5, "lifetime_ps": 48, "percent_of_heat": 2.1}, {"branch": 2, "at": "q = (1/5, 1/7, 0)", "equivalent_wavevectors": 4, "frequency_cm-1": 19, "speed_km_per_s": 2.6, "lifetime_ps": 27, "percent_of_heat": 2.0}, {"branch": 2, "at": "q = (0, 1/7, 0)", "equivalent_wavevectors": 2, "frequency_cm-1": 15, "speed_km_per_s": 2.5, "lifetime_ps": 46, "percent_of_heat": 2.0}, {"branch": 3, "at": "q = (0, 1/7, 0)", "equivalent_wavevectors": 2, "frequency_cm-1": 23, "speed_km_per_s": 4.0, "lifetime_ps": 17, "percent_of_heat": 1.9}, {"branch": 2, "at": "q = (1/5, 1/7, 1/7)", "equivalent_wavevectors": 8, "frequency_cm-1": 23, "speed_km_per_s": 2.4, "lifetime_ps": 16, "percent_of_heat": 1.9}, {"branch": 2, "at": "q = (1/5, 0, 1/7)", "equivalent_wavevectors": 4, "frequency_cm-1": 18, "speed_km_per_s": 2.5, "lifetime_ps": 28, "percent_of_heat": 1.9}], "heat_capacity_weighted_anharmonic_linewidth_percent_of_frequency": 2.9, "cubic_forces_at_classical_thermal_displacements_percent_of_harmonic": 18, "four_phonon_percent_of_heat_carrying_phonons_scattering": 10, "tunnelling_percent_of_conductivity": 17}, "ground_state": {"method": "r²SCAN+rVV10", "program": "dft", "energy_above_hull_meV_per_atom": 33, "magnetic_order": "none"}, "notes_on_the_results": {"notes": ["The conductivity would be 9% higher without four-phonon scattering, and unchanged in the relaxation-time approximation.", "Our own correction for the longest sound waves, which phono3py's mesh samples poorly, gives 11% of the conductivity.", "The grains' walls are taken to scatter every phonon. The conductivity in grains includes 0.19 W/(m K) of tunnelling, which was calculated again with the walls' scattering added to the modes' widths. The values by axis within one grain include tunnelling.", "Tunnelling isn't calculated again for the mean values without four-phonon scattering and with one isotope of each element, but is held at 0.19 W/(m K).", "By the fitted force constants, the lowest optical mode at Γ is 48 cm⁻¹, moving the atoms mostly along c, with 98% of its kinetic energy on Te; and the lowest mode of the waves that double the cell, at the zone-boundary point q = (1, 0, 0), is 31 cm⁻¹, with 36% of its kinetic energy on Sb, 34% on Te and 30% on Ca (25% on Ca2). Under 40 cm⁻¹ the fit can be off by tens of cm⁻¹, and can hide a weak instability. A mode can be low because its atoms are heavy, so these shares needn't show which atom is held most loosely.", "A separate calculation of its harmonic spectrum, by frozen waves, found no imaginary mode at its own wavevectors."]}, "run_times": {"this_property": ["Drawing of randomly displaced supercells: 2 s on 4 vCPUs (AMD EPYC).", "r²SCAN+rVV10 single point, 82 runs: from 9 s (54 atoms, 4 k-points) to 74 s (90 atoms, 2×2×2 k-mesh) on 16 vCPUs, summing to 34 min.", "r²SCAN DFPT permittivity and Born charges with their ground state (18 atoms, 48 k-points, 5×5×5 k-mesh for the density and further k-points of its own for the field's response): 2.3 min on 16 vCPUs (AMD EPYC).", "phono3py and FourPhonon, phonon Boltzmann transport with three-phonon scattering and randomly sampled four-phonon processes, after a fit of force constants to given forces (18 atoms, 490 three-phonon q-points): 6.2 min on 16 vCPUs (AMD EPYC).", "Together these used 11 vCPU-hours."]}}